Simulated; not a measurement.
{"formula": "SrSiF6", "space_group": "R-3", "property": "refractive index and optical absorption", "method": {"name": "r²SCAN by independent particles, moved to HSE06's gap, without excitons, local fields, phonons or spin–orbit coupling", "program": "dft", "known_error": "In our tests on 54 crystals with direct gaps over 1.2 eV, it missed the refractive index measured below the gap by 3% on average, while Abbe numbers were about a quarter too high, and absorption near the edge was often only half the measured."}, "notes": ["The onsets rest on HSE06's gap, which is too narrow in such halides, and leave out excitons, which lower a real edge and so take back part of that error. In our tests on five, that gap lay from 1.5 eV under the measured edge of absorption to 0.3 above it.", "The remaining notes are on the crystal's structure and ground state.", "The gap of a halide in r²SCAN is typically 25 to 35% too narrow, by our tests."], "caution": "The crystal's structure or ground state is in some doubt; see the notes after the results.", "structure": {"cell": {"a": 5.164, "c": 14.247}, "sites": [["Si", "3a", 0, 0, 0], ["Sr", "3b", 0, 0, 0.5], ["F", "18f", -0.0807, 0.306, 0.2645]], "relaxed_in": "r²SCAN", "starting_structure": "a guess, made by putting other elements into a known structure and scaling its cell"}, "values": {"refractive_index_at_long_wavelengths": 1.39, "electronic_permittivity": 1.92, "refractive_index_at_589_nm": 1.39, "birefringence_at_long_wavelengths": 0.0, "birefringence_at_589_nm": 0.0, "abbe_number": 140, "onset_of_direct_absorption_at_1_per_μm_eV": 10.48, "onset_above_band_gap_eV": 0.58, "onset_of_direct_absorption_at_10_per_μm_eV": 11.0, "direct_absorption_at_589_nm_per_μm": 0, "efficiency_of_an_ideal_solar_cell_0.5_μm_thick_by_direct_absorption_percent": 0.0}, "ground_state": {"method": "r²SCAN", "program": "dft", "energy_above_hull_meV_per_atom": 31, "magnetic_order": "none"}, "notes_on_the_results": {"notes": ["Every transition is moved up by 1.42 eV, which makes the least direct gap 10.10 eV, as in HSE06. The band gap in HSE06 is 9.91 eV, and without phonons nothing is absorbed between the two.", "The transition across r²SCAN's least direct gap, at Γ, is forbidden or nearly so: its Kane energy 2|p|²/m is under 0.01 eV. The first transition at that point whose mean Kane energy is 1 eV or more lies 0.40 eV higher.", "Direct absorption that is under 1 per μm, but can still matter in a thick piece, begins at the least direct gap of 10.10 eV.", "The polarisations' onsets lie close together: their spread, from where one reaches 1 per μm to where all do, is 0.03 eV.", "Up to 17 eV, the mean ε₂, smoothed by 0.1 eV, has peaks of 1.6 at 12.8 eV, 1.7 at 14.0 eV and 1.4 at 16.1 eV.", "The remaining notes are on the crystal's structure and ground state.", "The crystal's relaxation moved far from the starting structure.", "The crystal lies 31 meV per atom above another structure of this formula, one built by analogy with a form of BaSiF₆, in space group R-3m."]}, "run_times": {"this_property": ["HSE06 single point (8 atoms, 4×4×4 k-mesh): 6 s on 16 vCPUs (AMD EPYC).", "r²SCAN single point with independent-particle optics (8 atoms, 196 k-points, 64 bands, k·p interpolation between the k-points): 40 s on 4 vCPUs (AMD EPYC).", "r²SCAN single point with independent-particle optics (8 atoms, 196 k-points, 1 k-point for the optics, 27 empty bands): 4 s on 4 vCPUs (AMD EPYC).", "Together these used 4.5 vCPU-minutes."]}}